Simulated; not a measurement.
{"formula": "Y6AlSe4", "space_group": "Cmcm", "property": "magnetic ground state among collinear orders", "method": {"name": "r²SCAN+rVV10", "program": "dft", "known_error": "On metals with no moment on V to Ni or in an f shell in our tests, it told rightly whether a magnet has a net moment or is an antiferromagnet in 4 of 7, gave moments to 7 of 18 that have no magnetic order, and made weak magnets' moments several times too large. Its competing phases and elements may have used any of our builds. Put on one zero, their energies agreed within 0.13 meV per atom in nine of ten, but about one magnetic run in fifty ended in another state."}, "notes": ["The moments are spins alone, and a site's is that within a sphere whose radius is about 0.4 of its atom's shortest bond.", "A label such as Y2 counts that element's sites, in the structure's order."], "caution": "Some of these results are doubtful; see the notes after them.", "values": {"magnetic_order": "antiferromagnetic", "kind_of_order_is_decided_in_this_method": true, "net_moment_μB_per_formula_unit": 0.0, "site_moments_μB": {"Y2": [0.04, -0.04], "Y3": [0.09, -0.09], "Y4": [0.16, -0.16], "Al": [0.05, -0.05]}, "list_of_orders": [{"order": "the ground state's order (spins opposed in none of the Y4–Y4 pairs at 6.96 Å and all at 6.99 Å)", "energy_meV_per_magnetic_atom": -3.6}, {"order": "parallel spins (0.1 μB on Y)", "energy_meV_per_magnetic_atom": 0}, {"order": "no moments", "energy_meV_per_magnetic_atom": 5.4}]}, "structure": {"cell": {"a": 3.995, "b": 13.418, "c": 20.612}, "sites": [["Y", "4a", 0, 0, 0], ["Y", "4c", 0, 0.1602, 0.25], ["Y", "8f", 0, 0.2663, 0.5987], ["Y", "8f", 0, 0.4461, 0.1646], ["Al", "4c", 0, 0.8274, 0.25], ["Se", "8f", 0, 0.086, 0.1232], ["Se", "8f", 0, 0.3573, 0.0361]], "relaxed_in": "r²SCAN+rVV10", "starting_structure": "a calculated one from the Alexandria database"}, "ground_state": {"method": "r²SCAN+rVV10", "program": "dft", "energy_above_hull_meV_per_atom": 0}, "notes_on_the_results": {"notes": ["By their coarse meshes of k-points, the list's energies can be several meV off.", "Spins are parallel out to 3.99 Å, and opposed in all of the Y3–Y4 pairs at 4.09 Å and in all of the Y3–Y3 pairs at 4.56 Å. The pairs that Se bridges at over 140° are Y–Se–Y at 5.72 Å (173°) and 5.94 Å (180°), all opposed. Only some starts reach its moments, and DFT often gives such a metal moments that the real one lacks, so this one's may not be real.", "This is the lowest state found from 11 collinear starts. The list's distances and energies, per magnetic atom, are from rougher runs with fewer k-points, on the structure relaxed from parallel spins. With the two compared states relaxed and with the full k-points, this state lies 4.4 meV per magnetic atom below parallel spins. The atoms that count as magnetic here are 2/3 of the Y."]}}